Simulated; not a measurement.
{"formula": "NH4NaSO4·2H2O", "space_group": "P2_12_12_1", "property": "large polarons", "method": {"name": "r²SCAN+rVV10, by Fröhlich's model and Feynman's solution of it, from the band masses, the Born charges and the vibrations at Γ, with the response to a field in r²SCAN", "program": "dft", "known_error": "In our tests on six simple semiconductors and halides, the electrons' coupling lay within 20% of the value that follows from measurements in five (listed by Devreese, arXiv:cond-mat/0004497) and was half of it in CuCl (whose measured phonon we took from memory), and holes, edges of d or f bands and compounds of Pb, Bi or Po weren't tested."}, "notes": ["Masses are in electron masses, at the polar phonons' energy from each band edge, and α is the Fröhlich coupling. The model leaves out short-range forces, which can trap a carrier whatever its α.", "Here k is in the reciprocal vectors of the cell that is given.", "The remaining notes are on the crystal's structure and ground state.", "The gap in r²SCAN+rVV10 is typically 20 to 30% too narrow, by our tests."], "caution": "Some of these results are doubtful; see the notes after them.", "values": {"electron_frohlich_coupling": 3.25, "electron_polaron_binding_meV": 196, "electron_polaron_mass_m_e": 1.1, "hole_frohlich_coupling": 15.6, "hole_polaron_binding_meV": null, "hole_polaron_mass_m_e": null, "mean_longitudinal_polar_phonon_meV": 58}, "structure": {"cell": {"a": 6.193, "b": 8.011, "c": 12.637}, "sites": [["Na", "4a", 0.0813, 0.2315, 0.4873], ["N", "4a", 0.1362, 0.1451, 0.1568], ["H", "4a", -0.0011, 0.7203, 0.3418], ["H", "4a", 0.1267, 0.6001, 0.824], ["H", "4a", 0.1385, 0.077, 0.0876], ["H", "4a", 0.1407, 0.0665, 0.2215], ["H", "4a", 0.1601, 0.4724, 0.9133], ["H", "4a", 0.2066, 0.7675, 0.1981], ["H", "4a", 0.2324, 0.4066, 0.6527], ["H", "4a", 0.2339, 0.7746, 0.6578], ["S", "4a", 0.1235, 0.1071, 0.884], ["O", "4a", 0.0731, 0.5828, 0.6828], ["O", "4a", 0.1088, 0.2668, 0.9403], ["O", "4a", 0.1406, 0.9677, 0.9607], ["O", "4a", 0.1718, 0.592, 0.8977], ["O", "4a", 0.1833, 0.8939, 0.3133], ["O", "4a", 0.1955, 0.6985, 0.1347]], "relaxed_in": "r²SCAN+rVV10", "starting_structure": "a calculated one from the Materials Project"}, "ground_state": {"method": "r²SCAN+rVV10", "program": "dft", "energy_above_hull_meV_per_atom": 1, "magnetic_order": "none"}, "notes_on_the_results": {"notes": ["ε∞ is 2.16 and ε₀ is 4.89, and 1/ε∞ − 1/ε₀, as a mean over directions, is 0.259. The longitudinal polar modes that screen most lie between 25 and 148 meV. One mean stands for them only roughly.", "Electrons, at Γ: the conductivity mass is 0.54, and α uses ⟨√m⟩² = 0.54. Summed over the polar modes, α is 3.25, and with a mean phonon of 58 meV the length √(ħ/2mω) is 11.0 Å. The polaron is bound by 196 meV, and its mass is 1.1.", "Holes, at a point near k = (0.28, 0, 0): the conductivity mass is 12, and α uses ⟨√m⟩² = 13. Summed over the polar modes, α is 15.62, and with a mean phonon of 58 meV the length √(ħ/2mω) is 2.3 Å. The polaron is bound by 1660 meV, and its mass is 12000. The polaron's binding and mass count as no value, since so strongly coupled a carrier may well trap itself and hop, which a large polaron's model doesn't describe.", "The lowest vibration at Γ, at 35 cm⁻¹, is too near zero to tell whether the crystal would distort."]}, "run_times": {"this_property": ["r²SCAN+rVV10 finite-difference Γ-point phonons with their ground state (68 atoms, 18 k-points): 19 min on 16 vCPUs (Intel Xeon).", "r²SCAN DFPT permittivity and Born charges with their ground state (68 atoms, 18 k-points, further k-points of its own for the field's response): 41 s on 16 vCPUs (Intel Xeon).", "r²SCAN+rVV10 single point with band energies, 2 runs (68 atoms, 18 k-points): 45 s (bands at 56 k-points) and 2.2 min (bands at 98 k-points) on 16 vCPUs (Intel Xeon).", "Together these used 6.0 vCPU-hours."]}}